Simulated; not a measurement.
{"formula": "TaCoGa2", "space_group": "P4/mmm", "property": "plasma frequency and Fermi velocity", "method": {"name": "r²SCAN", "program": "The DFT code and BoltzTraP2 26.3.1", "known_error": "In our tests on 28 metals, its plasma frequencies missed the measured ones by 13% in the median and were mostly too high, most of all in the magnets Fe and FeSn, at 1.7 and 2.6 times the measured."}, "notes": ["BoltzTraP2 interpolated the bands from 459 irreducible k-points. The sums over the Fermi surface are at 300 K, without spin–orbit coupling. The plasma frequency is Drude's, unscreened. All electrons are taken to have one mean free path λ, which isn't calculated. Correlations that make electrons heavier are left out.", "These are the figures of the magnetic order that is given, and can change much with that order.", "The remaining notes are on the crystal's structure and ground state.", "r²SCAN puts the magnetic metals Cr, Fe and Co too low in energy beside many of their compounds, so one that has been made can seem unstable, most of all where that element is among its competing phases.", "r²SCAN can give a metal moments that are too large, or that the real one lacks, and can choose the wrong order."], "values": {"plasma_frequency_eV": 4.41, "rms_fermi_velocity_1e5_m_per_s": 5.53, "resistivity_times_mean_free_path_1e-16_ohm_m2": 15.2, "lowest_plasma_frequency_eV": 2.53, "highest_plasma_frequency_eV": 5.1, "resistivity_times_mean_free_path_along_best_axis_1e-16_ohm_m2": 11.4, "resistivity_times_mean_free_path_along_worst_axis_1e-16_ohm_m2": 46.5}, "structure": {"cell": {"a": 2.882, "c": 6.699}, "sites": [["Ta", "1a", 0, 0, 0], ["Co", "1b", 0, 0, 0.5], ["Ga", "2h", 0.5, 0.5, 0.2927]], "relaxed_in": "r²SCAN", "starting_structure": "a calculated one from the Alexandria database"}, "ground_state": {"method": "r²SCAN", "program": "dft", "energy_above_hull_meV_per_atom": 109, "magnetic_order": "antiferromagnetic"}, "notes_on_the_results": {"notes": ["The plasma frequency is 5.10 eV in the ab plane and 2.53 along c, with a root mean square of 4.41. On their own k-mesh, these sums have 0.34 states per eV and atom at the Fermi level.", "The resistivity times λ is 11.4 × 10⁻¹⁶ Ω m² in the ab plane and 46.5 along c, with a harmonic mean of 15.2."]}, "run_times": {"this_property": ["r²SCAN single point with band energies, 5 runs (8 atoms, 1,944 k-points, spin-polarised): from 21 s (bands at 84 k-points) to 40 s (bands at 320 k-points) on 16 vCPUs (Intel Xeon), summing to 2.6 min.", "BoltzTraP2, band interpolation and Boltzmann transport, 3 runs (8 atoms, 14 bands): from 8 s (84 irreducible k-points) to 11 s (459 irreducible k-points) on 4 vCPUs (AMD EPYC), summing to 29 s.", "Together these used 44 vCPU-minutes."]}}